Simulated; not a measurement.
{"formula": "Li2Pt3B", "space_group": "P4_332", "property": "relaxed structure and ground state", "method": {"name": "SCAN", "program": "VASP 6.6.1", "in_general": "The crystal is relaxed with density functional theory in VASP, a plane-wave PAW code, using SCAN, a meta-GGA functional, with spin. DFT starts from a learned potential's guess (PET-MAD or PET-OMat) where that lies near the starting structure, and from the starting structure too where the guess goes far. A few collinear magnetic orders are tried wherever a moment survives, and the relaxation keeps the starting symmetry unless such an order lowers it. All this is at 0 K, for perfectly ordered crystals, without zero-point energy, spin–orbit coupling, a Hubbard U or long-range dispersion forces. VASP gives the energies, forces and stresses, and our own optimiser moves the atoms and the cell, with the stress corrected for the finite cutoff."}, "values": {"volume_Å3_per_atom": 12.73, "density_g_per_cm3": 13.26, "formation_energy_eV_per_atom": -0.67, "band_gap_eV": 0.0, "magnetic_order": "none"}, "structure": {"cell": {"a": 6.735}, "sites": [["Li", "8c", 0.4451, 0.4451, 0.4451], ["Pt", "12d", 0.125, 0.6875, 0.5625], ["B", "4a", 0.125, 0.125, 0.125]], "relaxed_in": "SCAN", "starting_structure": "a measured one from the Crystallography Open Database", "before_relaxation": {"space_group": "P4_332", "cell": {"a": 6.755}, "sites": [["Li", "8c", 0.457, 0.457, 0.457], ["Pt", "12d", 0.125, 0.6921, 0.5579], ["B", "4a", 0.125, 0.125, 0.125]]}}, "measured": ["Measured at an unlisted temperature: a = 6.755 Å (Eibenstein and Jung, Journal of Solid State Chemistry, 1997; COD 1511225). The relaxed volume is 0.9% smaller. In the measured cell, the relaxed fractional coordinates put every atom within 0.14 Å of its measured place. One Pt atom's 2 nearest Li in the measured crystal lie at a mean of 2.63 Å, and in the relaxed one the same atoms lie at a mean of 2.76 Å. Either the calculation or the measurement may be at fault, since published coordinates are often much less sure than the cell."], "notes_on_the_results": {"notes": ["Relaxed Li₂Pt₃B: space group P4_332, 24 atoms in the primitive cell, 12.73 Å³ per atom, 13.26 g/cm³", "Neighbours: Li has 3 Li at 2.56 Å and 9 Pt (3 at 2.76, 3 at 2.77 and 3 at 2.82 Å). Pt has 2 B at 2.15 Å (148° apart), 4 Pt at 2.73 Å and 6 Li (2 at 2.76, 2 at 2.77 and 2 at 2.82 Å). B has 6 Pt at 2.15 Å.", "Formation energy: −0.670 eV per atom, from bcc Li (space group Im-3m), fcc Pt (space group Fm-3m, ferromagnetic in SCAN, unlike the real metal) and α-rhombohedral B (space group R-3m).", "Magnetism: no moments. No lower state came from starting with parallel spins. The relaxation ended with a net 0.43 μB in its cell of 24 atoms, which counts as only a trace, so the final run had no spin.", "Band gap (SCAN): none, so it is a metal. The density of states at the Fermi level, averaged over about 0.1 eV, is 0.32 per eV per atom."]}, "run_times": {"this_calculation": ["VASP, SCAN single point, 3 runs (24 atoms, light settings): from 4.1 min (5×5×5 k-mesh) to 11 min (5×5×5 k-mesh, spin-polarised) on 4 vCPUs (Intel Xeon), summing to 23 min.", "VASP, SCAN single point (24 atoms, 256 k-points): 5.9 min on 16 vCPUs (AMD EPYC).", "The learned potential PET-OMat, finite-difference Hessian to precondition DFT's relaxation, 2 runs (24 atoms): 8 to 10 s each on 4 vCPUs (AMD EPYC).", "VASP, SCAN relaxation, 2 runs (24 atoms): 15 min (256 k-points, 3 steps) and 37 min (54 k-points, spin-polarised, 5 steps) on 16 vCPUs (AMD EPYC).", "VASP, SCAN single point with band energies (24 atoms, 128 k-points, bands at 36 k-points): 6.1 min on 16 vCPUs (Intel Xeon).", "Together these used 19 vCPU-hours."]}}